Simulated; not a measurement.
{"formula": "BaLaAuSe2S", "space_group": "Cmcm", "property": "band gap", "method": {"name": "HSE06, without phonons or spin–orbit coupling, but for the values that name the coupling", "program": "dft", "known_error": "In our tests on 150 semiconductors to which it gave 1 to 4 eV, HSE06 missed the measured gap by 0.3 eV on average, and was up to about 1 eV too narrow in ionic ones."}, "notes": ["The change that spin–orbit coupling makes to the gap is from HSE06 made self-consistent with it.", "Coordinates of k are in the reciprocal axes of the conventional cell."], "values": {"band_gap_eV": 2.11, "gap_type": "indirect", "valence_top_at": "Γ", "conduction_bottom_at": "zone-boundary point k = (0, 1, 0)", "least_direct_gap_eV": 2.3, "least_direct_gap_at": "Γ", "band_gap_with_spin_orbit_eV": 2.07, "least_direct_gap_with_spin_orbit_eV": 2.24}, "structure": {"cell": {"a": 4.298, "b": 13.997, "c": 10.786}, "sites": [["Ba", "4c", 0, 0.2602, 0.25], ["La", "4a", 0, 0, 0], ["Au", "4c", 0, 0.53, 0.25], ["Se", "8f", 0, 0.3543, 0.5596], ["S", "4c", 0, 0.9251, 0.25]], "relaxed_in": "r²SCAN+rVV10", "starting_structure": "a calculated one from the Open Quantum Materials Database"}, "ground_state": {"method": "r²SCAN+rVV10", "program": "dft", "energy_above_hull_meV_per_atom": 16, "band_gap_eV": 1.7, "band_gap_with_spin_orbit_eV": 1.67, "magnetic_order": "none"}, "run_times": {"this_property": ["HSE06 single point with band energies (12 atoms, 48 k-points, bands at 1 k-point): 37 s on 16 vCPUs (AMD EPYC).", "HSE06 single point (12 atoms, 12 k-points): 15 s on 16 vCPUs (AMD EPYC).", "HSE06+SOC single point (12 atoms, 12 k-points): 61 s on 16 vCPUs (AMD EPYC).", "Together these used 30 vCPU-minutes."]}}